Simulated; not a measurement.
{"formula": "SnSi2O6", "space_group": "C2/c", "property": "band gap under pressure", "method": {"name": "r²SCAN, from cells of slightly less and more volume with the shape and atoms relaxed, at 0 K", "program": "dft", "known_error": "In our tests of r²SCAN on nine mostly stiff crystals without moments, the gap's dE/d ln V was on average 1.0 eV from the measured one and its dE/dP 7 meV per GPa, though a soft crystal's error per GPa can be many times that."}, "notes": ["The slopes leave out spin–orbit coupling, which can change them.", "The remaining notes are on the crystal's structure and ground state.", "The gap in r²SCAN is typically 20 to 30% too narrow, by our tests."], "structure": {"cell": {"a": 9.703, "b": 8.918, "c": 5.355, "beta": 109.58}, "sites": [["Sn", "4e", 0, 0.1085, 0.25], ["Si", "8f", 0.1982, 0.4163, 0.2387], ["O", "8f", 0.1195, 0.0689, 0.6461], ["O", "8f", 0.143, 0.4934, 0.462], ["O", "8f", 0.1474, 0.2452, 0.1973]], "relaxed_in": "r²SCAN", "starting_structure": "a calculated one from the Materials Project"}, "values": {"gap_slope_with_pressure_meV_per_GPa": 59.7, "gap_slope_with_log_volume_eV": -6.45, "least_direct_gap_slope_with_log_volume_eV": -7.04, "hydrostatic_bulk_modulus_GPa": 108}, "ground_state": {"method": "r²SCAN", "program": "dft", "energy_above_hull_meV_per_atom": 52, "band_gap_eV": 4.12, "band_gap_with_spin_orbit_eV": 4.12, "magnetic_order": "none"}, "notes_on_the_results": {"notes": ["With 2% less and more volume (steps of 0.02 in ln V), and the shape and atoms relaxed, the pressure changes by +2.24 and −2.08 GPa, which is a bulk modulus of 108 GPa. Each 1% of volume changes a by 0.36%, b by 0.30% and c by 0.30%, and the angles too.", "The r²SCAN gap changes by +126 meV when squeezed and by −132 meV when stretched, so dE/d ln V is −6.45 eV and dE/dP is 59.7 meV per GPa.", "The least direct gap changes by +138 meV when squeezed and by −143 meV when stretched, so its dE/d ln V is −7.04 eV and its dE/dP is 65.1 meV per GPa."]}, "run_times": {"this_property": ["r²SCAN relaxation in a fixed cell, 9 runs (18 atoms, 175 k-points): from 10 s (2 steps) to 24 s (6 steps) on 16 vCPUs (AMD EPYC), summing to 2.2 min.", "r²SCAN single point with band energies, 3 runs (18 atoms, 45 k-points, bands at 59 k-points): 6 to 15 s each on 16 vCPUs, summing to 28 s.", "Together these used 43 vCPU-minutes."]}}